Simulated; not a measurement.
{"material": "amorphous Si₇₅N₂₅ at 2.651 g/cm³", "family": "covalent amorphous films", "design": {"base": "Si", "second": "N", "second_percent": 25, "third": null, "third_percent": 0, "fourth": null, "fourth_percent": 0, "packing": 104}, "nominal_atomic_percent": {"N": 25.0, "Si": 75.0}, "method": "One cell of this glass, which learned potentials quenched from the melt and DFT then relaxed. One cell's values scatter about the glass's. Springs hindered gas molecules from forming while it was hot, and where there is Si they also hinder any O from bonding to C or H. The density is an input. So fast a quench leaves far more dangling bonds than a real film has, and the composition may really crystallise or unmix. VASP then calculated the cells in r²SCAN+rVV10 at one k-point, without spin. A cell counts as relaxed if no force is over 0.15 eV/Å. A learned potential proposes how the ions follow a strain or a field, and directions in which it slides are pinned. That can leave one cell's modulus a fifth too high. The moduli are Voigt's averages, an upper bound. Neighbours are counted within 0.4 Å of the sum of their covalent radii but not across four-membered rings, and their means are over the atoms other than hydrogen. The mean bond length averages each kind of bond's median, and leaves out bonds to hydrogen. The formation energy is from the elements' crystals and molecules, whose runs had their own cutoff and k-meshes, with no correction. The electrons' responses are plain r²SCAN's. The spectrum is of independent electrons on a finer mesh, with the empty bands raised by HSE06's shift. The index is at 633 nm, from ε∞ in a finite field, with that spectrum's dispersion. A defect's absorption can pull a cell's index below √ε∞.", "check_against_measurements": {"summary": "Against measurements on deposited films, at their measured densities, this method's mean error, and its root-mean-square error in a change, were: Young's modulus 15% high and 31% (9 cases, and 4 with no value); index 31% high and 76% (10 cases, and 7 with no value); dielectric constant κ 4% low and 23% (13 cases, and 1 with no value). Over amorphous materials of all sorts, they were 1% high and 2% for 50 bond lengths, and 1% high and 13% for 53 coordination numbers. The index did no better than predicting no change. No formation energy or thermal conductivity was compared.", "properties": {"Young's modulus": {"bar": "missed, with an error in a change of 31%, against a bar of 22% and 143% for predicting no change", "least_change_taken_as_resolved": "37%"}, "dielectric constant κ": {"bar": "missed, with an error in a change of 23%, against a bar of 15% and 40% for predicting no change", "least_change_taken_as_resolved": "27%"}, "mean bond length": {"bar": "missed, with an error in a change of 2.7% among films, against a bar of 2% and 22% for predicting no change", "least_change_taken_as_resolved": "4%"}, "mean coordination number": {"bar": "missed, with an error in a change of 13% (15% among films), against a bar of 10% and 69% for predicting no change", "least_change_taken_as_resolved": "17%"}}, "failed": {"refractive index": "an error in a change of 76%, against a bar of 3.5% and 18% for predicting no change"}}, "atoms_in_the_cell": {"N": 24, "Si": 73}, "density_g_per_cm3": 2.651, "youngs_modulus_gpa": 141.525, "mean_coordination": 3.773, "mean_bond_length_angstrom": 2.105, "formation_energy_ev_per_atom": -0.241, "pressure_gpa": 3.115, "bulk_modulus_gpa": 106.289, "shear_modulus_gpa": 55.366, "failures": [], "structure_from_the_learned_potential": {"cubic_cell_side_angstrom": 11.434, "positions_angstrom": {"N": [[4.147, 3.801, 0.933], [3.468, 1.168, 1.868], [1.944, 1.526, 8.674], [10.813, 1.304, 1.023], [8.763, 3.027, 0.266], [7.4, 1.688, 8.344], [1.586, 0.207, 11.17], [3.89, 1.721, 10.671], [0.687, 2.101, 3.162], [9.508, 0.938, 10.019], [0.019, 10.872, 8.759], [8.158, 0.56, 1.13], [10.696, 4.117, 1.798], [8.14, 5.358, 1.844], [4.592, 2.236, 8.059], [5.962, 3.474, 10.059], [0.904, 10.755, 2.265], [6.488, 4.143, 7.327], [2.655, 10.258, 9.048], [10.611, 10.215, 11.375], [8.281, 2.776, 2.907], [5.927, 2.238, 1.373], [1.624, 2.85, 0.586], [2.884, 4.065, 9.771]], "Si": [[7.251, 1.581, 2.174], [5.563, 6.223, 5.227], [1.003, 3.471, 4.163], [2.049, 5.409, 3.28], [8.062, 9.385, 9.378], [10.041, 10.743, 9.789], [1.525, 0.028, 9.452], [0.37, 10.1, 7.172], [2.659, 4.163, 0.109], [4.136, 11.06, 2.32], [10.619, 6.617, 8.381], [8.515, 7.649, 10.892], [0.24, 2.676, 1.593], [3.307, 2.446, 9.211], [9.345, 6.095, 5.228], [0.255, 11.278, 0.755], [9.637, 9.089, 0.882], [10.022, 9.614, 5.795], [2.752, 5.574, 8.901], [4.462, 9.49, 5.283], [10.468, 2.352, 7.022], [9.634, 11.097, 4.021], [7.983, 9.353, 6.983], [2.014, 5.311, 6.721], [5.952, 9.937, 10.39], [1.915, 6.08, 1.061], [4.813, 0.667, 7.293], [8.976, 3.966, 10.238], [6.34, 4.027, 5.561], [6.919, 4.933, 10.208], [6.255, 11.35, 3.529], [10.908, 7.73, 4.763], [4.61, 7.972, 10.877], [10.405, 4.053, 5.253], [2.607, 3.305, 5.792], [2.127, 8.888, 8.06], [5.439, 7.413, 1.627], [1.588, 6.899, 5.049], [4.429, 2.627, 2.246], [7.132, 6.186, 0.677], [4.558, 2.596, 4.652], [2.628, 1.42, 0.382], [11.125, 5.726, 1.167], [7.177, 0.43, 7.129], [6.133, 2.872, 8.443], [4.75, 6.779, 8.808], [3.828, 0.31, 5.249], [8.957, 3.857, 1.749], [1.326, 1.838, 7.064], [4.211, 6.345, 3.342], [8.482, 7.006, 7.205], [4.282, 8.488, 7.339], [6.699, 5.734, 8.052], [10.085, 5.961, 10.517], [9.309, 1.409, 0.218], [8.617, 6.532, 3.059], [8.834, 1.075, 5.633], [2.259, 9.626, 2.159], [8.317, 3.067, 4.624], [2.317, 8.173, 0.149], [3.032, 8.298, 3.946], [1.524, 0.034, 5.611], [1.246, 7.328, 9.521], [11.348, 4.608, 7.46], [5.146, 2.772, 11.364], [5.899, 9.805, 1.293], [10.535, 7.631, 2.436], [6.718, 9.556, 4.928], [4.359, 10.364, 8.737], [6.731, 7.587, 3.753], [0.412, 0.418, 3.594], [9.023, 2.118, 8.846], [8.179, 10.522, 2.051]]}}, "structure_relaxed_by_dft": {"cubic_cell_side_angstrom": 11.434, "positions_angstrom": {"N": [[4.143, 3.778, 0.949], [3.48, 1.137, 1.867], [1.954, 1.523, 8.674], [10.813, 1.304, 1.023], [8.74, 2.998, 0.291], [7.409, 1.687, 8.333], [1.573, 0.22, 11.183], [3.889, 1.727, 10.668], [0.685, 2.094, 3.156], [9.489, 0.914, 10.032], [0.022, 10.87, 8.772], [8.163, 0.526, 1.149], [10.699, 4.116, 1.776], [8.157, 5.357, 1.833], [4.597, 2.252, 8.051], [5.961, 3.466, 10.064], [0.908, 10.764, 2.277], [6.511, 4.154, 7.333], [2.661, 10.26, 9.102], [10.597, 10.203, 11.4], [8.261, 2.783, 2.931], [5.922, 2.219, 1.384], [1.637, 2.857, 0.597], [2.89, 4.079, 9.781]], "Si": [[7.257, 1.57, 2.174], [5.487, 6.237, 5.271], [0.981, 3.476, 4.15], [2.033, 5.406, 3.288], [8.089, 9.353, 9.379], [10.042, 10.723, 9.802], [1.526, 0.035, 9.47], [0.394, 10.111, 7.175], [2.663, 4.177, 0.121], [4.177, 11.001, 2.216], [10.61, 6.616, 8.37], [8.52, 7.638, 10.912], [0.243, 2.676, 1.581], [3.312, 2.457, 9.208], [9.387, 6.14, 5.213], [0.247, 11.274, 0.766], [9.633, 9.072, 0.922], [10.046, 9.657, 5.796], [2.749, 5.584, 8.899], [4.489, 9.511, 5.265], [10.473, 2.362, 7.077], [9.636, 11.152, 4.039], [8.014, 9.35, 6.963], [1.994, 5.324, 6.717], [5.965, 9.97, 10.318], [1.933, 6.104, 1.072], [4.806, 0.668, 7.318], [8.979, 3.954, 10.269], [6.32, 4.049, 5.562], [6.948, 4.91, 10.194], [6.259, 11.264, 3.47], [10.938, 7.784, 4.739], [4.59, 7.99, 10.869], [10.409, 4.081, 5.246], [2.572, 3.313, 5.797], [2.131, 8.909, 8.076], [5.449, 7.377, 1.608], [1.601, 6.914, 5.06], [4.426, 2.604, 2.252], [7.122, 6.16, 0.654], [4.521, 2.609, 4.667], [2.632, 1.417, 0.386], [11.15, 5.72, 1.137], [7.159, 0.438, 7.102], [6.142, 2.879, 8.445], [4.734, 6.816, 8.763], [3.838, 0.33, 5.291], [8.958, 3.844, 1.758], [1.312, 1.836, 7.073], [4.171, 6.376, 3.346], [8.473, 7.024, 7.208], [4.265, 8.517, 7.301], [6.672, 5.758, 8.065], [10.085, 5.951, 10.519], [9.302, 1.386, 0.235], [8.634, 6.526, 3.052], [8.844, 1.116, 5.65], [2.244, 9.619, 2.148], [8.299, 3.1, 4.648], [2.275, 8.19, 0.12], [3.02, 8.331, 3.941], [1.544, 0.031, 5.606], [1.224, 7.325, 9.467], [11.346, 4.575, 7.544], [5.148, 2.764, 11.368], [5.901, 9.758, 1.149], [10.573, 7.621, 2.425], [6.747, 9.506, 4.899], [4.353, 10.372, 8.72], [6.732, 7.528, 3.783], [0.412, 0.42, 3.6], [9.023, 2.111, 8.879], [8.171, 10.49, 2.086]]}}, "run_times": ["melt and quenches on learned NEPs in LAMMPS, and an anneal on PET-MAD-S 1.6, 6 runs (97 to 103 atoms): 4,538 to 6,012 s each on 4 vCPUs (AMD EPYC).", "r²SCAN+rVV10 relaxation in VASP, 6 runs (97 to 103 atoms): 346 to 953 s each on 16 vCPUs (AMD EPYC, Intel Xeon).", "r²SCAN response to a field in VASP, 4 runs (97 to 103 atoms): 782 to 5,104 s each on 16 vCPUs (AMD EPYC).", "r²SCAN+rVV10 force constants in VASP, 3 runs (97 to 103 atoms): 390 to 863 s each on 16 vCPUs (AMD EPYC, Intel Xeon).", "r²SCAN+rVV10 elastic constants in VASP, 6 runs (97 to 103 atoms): 668 to 1,788 s each on 16 vCPUs (AMD EPYC).", "HSE06 levels in VASP, 4 runs (97 to 103 atoms): 106 to 166 s each on 16 vCPUs (AMD EPYC).", "r²SCAN optical spectrum in VASP, 4 runs (97 to 103 atoms): 375 to 860 s each on 16 vCPUs (AMD EPYC).", "a step, with no result: 10,118 s on 16 vCPUs (AMD EPYC)."]}